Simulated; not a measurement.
{"formula": "Rb2KHoF6", "space_group": "P2_1/c", "property": "dielectric response", "method": {"name": "r²SCAN perturbation theory, at 0 K", "program": "our DFT code", "known_error": "In our tests against measurements, in r²SCAN, electronic permittivities of main-group and closed-shell compounds were typically 4% too high (65 crystals), and static ones under 20 were 4% off (85, mostly measured at room temperature), but no tested crystal had 4f in the core without being an oxide."}, "notes": ["The indices and the reflectance, at normal incidence, hold well below the gap and above the vibrations, and the polarisability is by Clausius and Mossotti's relation. A single permittivity is a mean over directions, and the single index and the reflectance follow from the mean electronic permittivity. The principal indices are listed lowest first, and the birefringence is their spread.", "Tensors have x along a and y in the plane of a and b, and a Born tensor is that of the atom at its site's listed position, with a row for each direction of the field. An element's sites are numbered in the structure's order.", "The listed frequencies are harmonic, at Γ and transverse, with each degenerate set given once. Stability away from Γ wasn't calculated.", "The remaining notes are on the crystal's structure and ground state.", "Ho is calculated as trivalent, with its 4f electrons held in the core, so their moment and levels are left out. Its PAW file is pslibrary's, regenerated with an added f projector that was set by agreement with VASP.", "The gap in r²SCAN is usually too narrow, but the 4f levels that are left out, above all Pr's and Tb's, can really lie inside a wide gap, and make the real one narrower still."], "values": {"static_permittivity": 7.56, "electronic_permittivity": 2.0, "ionic_permittivity": 5.56, "refractive_index": 1.41, "principal_refractive_indices": [1.412, 1.414, 1.416], "birefringence": 0.004, "reflectance_below_the_gap": 0.029, "electronic_polarisability_Å3_per_formula_unit": 11.7, "static_permittivity_tensor": [[6.81, 0, -0.26], [0, 6.77, 0], [-0.26, 0, 9.09]], "electronic_permittivity_tensor": [[2.0, 0, 0.01], [0, 2.0, 0], [0.01, 0, 2.0]], "born_charges_e": [{"site": "Rb", "mean": 1.2, "tensor": [[1.21, 0.04, 0.02], [0.04, 1.21, 0], [-0.01, 0.02, 1.17]]}, {"site": "K", "mean": 1.2, "tensor": [[1.19, 0.03, -0.04], [0, 1.21, 0.03], [0.02, 0.04, 1.21]]}, {"site": "Ho", "mean": 3.39, "tensor": [[3.4, 0.02, 0.05], [0.03, 3.36, -0.09], [0.05, -0.07, 3.4]]}, {"site": "F1", "mean": -1.16, "tensor": [[-1.38, 0.33, -0.09], [0.33, -1.17, 0.06], [-0.09, 0.06, -0.94]]}, {"site": "F2", "mean": -1.16, "tensor": [[-1.13, -0.32, -0.11], [-0.32, -1.41, -0.16], [-0.11, -0.16, -0.95]]}, {"site": "F3", "mean": -1.16, "tensor": [[-1.0, 0.03, 0.18], [0.04, -0.91, 0.09], [0.18, 0.09, -1.59]]}], "infrared_active_frequencies_cm-1": [36, 47, 59, 66, 68, 77, 78, 82, 93, 101, 114, 117, 123, 127, 132, 146, 149, 151, 153, 166, 173, 178, 187, 191, 196, 203, 239, 369, 370, 376, 379, 380, 391], "permittivity_that_each_adds": [0.11, 0.63, 0.1, 0.01, 0.6, 0.35, 0.1, 0.66, 0.33, 0.02, 0.13, 0.07, 0.0, 0.11, 0.12, 0.16, 0.0, 0.26, 0.04, 0.47, 0.07, 0.17, 0.11, 0.3, 0.04, 0.0, 0.0, 0.08, 0.18, 0.19, 0.02, 0.12, 0.0], "other_optical_frequencies_cm-1": [52, 55, 55, 67, 73, 77, 82, 97, 100, 105, 132, 133, 180, 201, 207, 208, 209, 231, 386, 390, 393, 420, 478, 479], "highest_polar_longitudinal_frequency_cm-1": 441}, "structure": {"cell": {"a": 6.458, "b": 6.621, "c": 11.185, "beta": 124.97}, "sites": [["Rb", "4e", 0.2357, 0.0447, 0.7485], ["K", "2a", 0, 0, 0], ["Ho", "2d", 0.5, 0, 0.5], ["F", "4e", 0.1911, 0.1859, 0.4591], ["F", "4e", 0.2656, 0.7356, 0.4471], ["F", "4e", 0.3628, 0.0358, 0.2743]], "relaxed_in": "r²SCAN", "starting_structure": "a calculated one from the Open Quantum Materials Database"}, "ground_state": {"method": "r²SCAN", "program": "our DFT code", "energy_above_hull_meV_per_atom": 0, "magnetic_order_without_4f_moments": "none"}, "notes_on_the_results": {"notes": ["Of the 5.56 that the ions add to the mean permittivity, 0.66 comes from the vibration at 82 cm⁻¹ (kinetic energy 43% Rb, 41% F and 12% Ho), 0.63 from that at 47 cm⁻¹ (46% Ho, 31% F and 20% Rb) and 0.60 from that at 68 cm⁻¹ (68% Rb and 23% F). The lowest vibration that adds 0.1 or more is at 36 cm⁻¹ (36% Rb, 35% Ho and 27% F), and adds 0.11. The polar vibrations' mean frequency, weighted by what each adds and taken over inverse squares, is 82 cm⁻¹.", "The lowest optical vibration's kinetic energy is 36% Rb, 35% Ho and 27% F, and the highest one's 100% F.", "The structure's symmetry forbids piezoelectricity."]}, "run_times": {"this_property": ["Our DFT code, r²SCAN DFPT Γ-point phonons, permittivity and Born charges with their ground state (20 atoms, 24 k-points): 13 min on 16 vCPUs (Intel Xeon)."]}}